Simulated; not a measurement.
{"formula": "K2Cu2PaSe4", "space_group": "C2/m", "property": "relaxed structure and formation energy", "method": {"name": "r²SCAN+rVV10", "program": "dft", "known_error": "On compounds of Pa to Cm in our tests, with or without rVV10, it missed over 50 measured formation enthalpies by 0.07 to 0.08 eV per atom and 147 volumes by 2.2% on average. Its competing phases and elements may have used any of our builds. Put on one zero, their energies agreed within 0.13 meV per atom in nine of ten, but about one magnetic run in fifty ended in another state."}, "notes": ["A learned potential took the relaxation's first steps, and DFT finished it. No distortion of lower symmetry was looked for, except any that an order of spins or orbitals brings, so the crystal may be unstable against one.", "The values with spin–orbit coupling rest on a further run, with no atom moved and the spins started along c. All the others leave it out. With Pa to Cm we haven't tested the coupling's effect on the formation energy against measurement, and it can differ much between functionals and between programs.", "The hull is built from a list of measured and predicted phases of these elements, in the same method. Most of those were relaxed by a learned potential and then loosely by DFT, which in a few left the potential's cell as it was.", "In our tests the cohesive energies of 22 transition metals missed by 0.4 eV per atom on average, and a compound carries its elements' errors in proportion.", "In our tests the cohesive energies of Th to Cm missed by up to 1 eV per atom.", "A label such as Se1 counts that element's sites, in the structure's order.", "The formation energy is relative to bcc K, fcc Cu, tetragonal Pa and trigonal Se.", "Our list of phases has no other structure of this formula, so none was compared.", "Few compounds of Pa have been made, so a missing competing phase is likelier than usual.", "A partly filled 5f shell has several states in r²SCAN, and a calculation can end in one that is up to 0.1 eV per atom above the lowest, with another gap and another ranking of the magnetic orders.", "The moments on protactinium are the spins alone, without the orbital moment, which opposes the spin and is usually as large or larger. The real moments on protactinium, and their order, may be quite different, or they may vanish.", "Protactinium has no stable isotope, so this crystal is radioactive.", "Its gap is called direct or indirect in the zone of the magnetic cell, which is twice as large as the crystal's primitive cell and folds its bands. r²SCAN puts the filled 5f levels of protactinium too high and the empty ones too low, so the real gap may be much wider than r²SCAN's.", "With spin–orbit coupling a gap in r²SCAN+rVV10 is usually too narrow, so it needn't be nearer the real one than the gap without.", "r²SCAN+rVV10 can choose the wrong magnetic order, or give one to a crystal that really has none."], "caution": "Some of these results are doubtful; see the notes after them.", "values": {"formation_energy_eV_per_atom": -1.193, "energy_above_hull_meV_per_atom": 7, "cohesive_energy_eV_per_atom": 4.28, "band_gap_eV": 0.58, "gap_is_direct": false, "least_direct_gap_eV": 0.6, "density_g_per_cm3": 5.6, "volume_Å3_per_atom": 24.8, "magnetic_order": "antiferromagnetic", "kind_of_order_is_decided_in_this_method": true, "net_moment_μB_per_formula_unit": 0.0, "formation_energy_with_spin_orbit_eV_per_atom": -1.19, "band_gap_with_spin_orbit_eV": 0.43, "dimensions_of_bonding": 3, "is_polar": false, "nearest_neighbours_Å": {"Cu–Se": 2.46, "Pa–Se": 2.86, "K–Se": 3.26}, "neighbours": {"K": "7 Se at 3.26 to 3.47 Å", "Cu": "4 Se (1 at 2.46, 2 at 2.49 and 1 at 2.51 Å), 2 Cu at 2.83 Å and 2 Pa at 3.42 Å [CuSe₄ tetrahedron]", "Pa": "6 Se (2 at 2.86 and 4 at 2.88 Å) and 4 Cu at 3.42 Å [PaSe₆ octahedron]", "Se1": "3 Cu (2 at 2.49 and 1 at 2.51 Å), 1 Pa at 2.86 Å and 3 K (2 at 3.26 and 1 at 3.43 Å)", "Se2": "1 Cu at 2.46 Å, 2 Pa at 2.88 Å and 4 K (2 at 3.34 and 2 at 3.47 Å)"}, "shortest_distances_of_other_pairs_Å": {"K–Cu": 3.6, "K–K": 3.84}, "lowest_mixture_of_other_formulas": [{"formula": "KCuPaSe3", "space_group": "Cmcm", "share_of_atoms": 0.444, "formation_energy_eV_per_atom": -1.357, "structure_is_by_analogy": true}, {"formula": "K3PaSe4", "space_group": "P2/c", "share_of_atoms": 0.296, "formation_energy_eV_per_atom": -1.612, "structure_is_by_analogy": true}, {"formula": "KCu2Se2", "space_group": "I4/mmm", "share_of_atoms": 0.185, "formation_energy_eV_per_atom": -0.643, "structure_is_from": "the Materials Project"}, {"formula": "Cu", "share_of_atoms": 0.074}], "energy_above_that_mixture_meV_per_atom": 7}, "structure": {"cell": {"a": 14.848, "b": 4.097, "c": 7.801, "beta": 109.84}, "sites": [["K", "4i", 0.1366, 0, 0.5635], ["Cu", "4i", 0.3173, 0, 0.0092], ["Pa", "2a", 0, 0, 0], ["Se", "4i", 0.2024, 0, 0.1826], ["Se", "4i", 0.4782, 0, 0.2419]], "relaxed_in": "r²SCAN+rVV10", "before_relaxation": {"source": "a calculated one from the Alexandria database", "space_group": "C2/m", "cell": {"a": 14.962, "b": 4.077, "c": 7.998, "beta": 109.55}, "sites": [["K", "4i", 0.1352, 0, 0.5649], ["Cu", "4i", 0.3196, 0, 0.0115], ["Pa", "2a", 0, 0, 0], ["Se", "4i", 0.2007, 0, 0.1791], ["Se", "4i", 0.479, 0, 0.2394]]}}, "notes_on_the_results": {"notes": ["Through its 4 Se, Cu shares edges with 2 Cu and 2 Pa, and corners with 2 Cu (Cu–Se–Cu 110°) and 1 Pa. Through its 6 Se, Pa shares edges with 4 Cu and 2 Pa, and corners with 2 Cu. That count leaves out K.", "Against the structure on which the magnetic orders were first compared, the lowest one's relaxation strains the crystal by up to 2.3% and shifts atoms by up to 0.04 Å.", "Spin–orbit coupling changes the gap by at most a third, and on average narrows the direct gaps by under a third of the least one, so the bands are taken not to be inverted by it. Its band edges weren't searched for again with spin–orbit coupling, so its gap with that may be too wide."]}, "run_times": {"relaxation_and_ground_state": ["The learned potential PET-MAD, first guess at the structure, which DFT may not use (9 atoms): 12 s on 4 vCPUs (Intel Xeon).", "r²SCAN+rVV10 single point (9 atoms, 48 k-points, spin-polarised): 31 s on 4 vCPUs (Intel Xeon).", "r²SCAN+rVV10 single point, 21 runs: from 7 s (9 atoms, 240 k-points, spin-polarised, light settings) to 2.8 min (18 atoms, 240 k-points, spin-polarised) on 16 vCPUs, summing to 13 min.", "r²SCAN+rVV10 relaxation, 2 runs (spin-polarised, 5 steps): 30 s (18 atoms, 48 k-points) and 35 s (9 atoms, 200 k-points) on 16 vCPUs.", "r²SCAN+rVV10 single point with band energies, 3 runs (18 atoms, spin-polarised): from 22 s (36 k-points, bands at 12 k-points) to 4.5 min (240 k-points, bands at 190 k-points) on 16 vCPUs (Intel Xeon), summing to 7.3 min.", "r²SCAN+rVV10+SOC single point with band energies (18 atoms, 36 k-points, bands at 12 k-points): 3.0 min on 16 vCPUs (Intel Xeon).", "Together these used 6.6 vCPU-hours."]}}